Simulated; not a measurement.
{"formula": "Sr6Rh2Pd", "space_group": "P-31m", "property": "orbital make-up of the electronic states", "method": {"name": "r²SCAN, with Löwdin's projections of the states", "program": "our DFT code", "known_error": "In our tests on 61 crystals, our DFT code and VASP agreed within 0.05 eV on a centre and 1 point on a share nine times in ten, but another choice of orbitals often changes a share by 10 to 60% of itself, and typically moves a centre by 0.1 eV, or by 0.3 for an early metal's d and 0.7 for a metal's p."}, "notes": ["Our DFT code projects the states on free atoms' orbitals, made orthogonal by Löwdin's method, and our own script averages over energy, so counts and shares are approximate.", "A shell's centre is the mean energy of the middle 80% of its filled states, over all its element's atoms, and its marks are the means around their 10% and 90% points. Its count includes its share of the bonds, so a formally empty shell has one too.", "Energies are from the Fermi level, and states are counted down to −12 eV. A shell may have gaps between its marks, so its centre is a mean and needn't be a level. Weight in a distant band can pull a mark far out, and the centre too.", "Densities of states are of both spins, and are converged to about 5%, except beside narrow peaks and in dips. Those at the Fermi level are averaged over about 0.1 eV, so beside a steep edge they take in its tail.", "The rest of the states lies in shells that aren't named, such as most elements' outer s, or in no orbital, as between the atoms. Most metals' empty p shells aren't projected on, so their neighbours' counts and shares take in part of that weight.", "The empty d shell of Sr is projected on for the shares, and not for the counts.", "The d shell of Sr is wide enough to take in part of the neighbours' states, so its weight at the Fermi level can be too high."], "structure": {"cell": {"a": 7.366, "c": 7.027}, "sites": [["Sr", "6k", 0.3392, 0, 0.2374], ["Rh", "2c", "1/3", "2/3", 0], ["Pd", "1b", 0, 0, 0.5]], "relaxed_in": "r²SCAN", "starting_structure": "a calculated one from the Alexandria database"}, "values": {"filled_shells": {"Rh 4d": {"electrons_per_atom": 9.2, "centre_eV": -1.41, "lower_mark_eV": -1.8, "upper_mark_eV": -1.1}, "Pd 4d": {"electrons_per_atom": 9.8, "centre_eV": -2.61, "lower_mark_eV": -2.7, "upper_mark_eV": -2.5}}, "states_at_the_fermi_level_per_eV_per_atom": 0.45, "mean_states_per_eV_per_atom_in_ranges_from_the_fermi_level": {"−1.5 to 0 eV": 1.39, "−0.3 to 0 eV": 0.47, "0 to 0.3 eV": 0.51, "0 to 1.5 eV": 0.65}, "shares_at_the_fermi_level_percent": {"Sr 4d": 61, "Rh 4d": 8, "Pd 4d": 1, "the rest": 31}, "states_at_the_fermi_level_per_eV_per_atom_of_its_element": {"Sr 4d": 0.41, "Rh 4d": 0.15, "Pd 4d": 0.034}}, "ground_state": {"method": "r²SCAN", "program": "our DFT code", "energy_above_hull_meV_per_atom": 56, "magnetic_order": "none"}, "notes_on_the_results": {"notes": ["Within 1.5 eV of the Fermi level the density of states, per eV and atom and averaged over about 0.1 eV, is highest (4.94) at −1.30 eV. It stays above half of that from −1.48 to −1.18 eV. Within 1.5 eV of the Fermi level it is lowest (0.44) at +0.80 eV."]}, "run_times": {"this_property": ["Our DFT code, r²SCAN single point with density of states, 2 runs (9 atoms, 180 k-points, 1,210-point k-mesh for the density of states): 19 to 24 s each on 16 vCPUs (AMD EPYC).", "Of these, the runs added for the analysis of the shells (methods run: r²SCAN) used 5.1 vCPU-minutes.", "Of these, the runs added for the analysis of the Fermi level (methods run: r²SCAN) used 6.4 vCPU-minutes.", "A calculation may also rest on runs that weren't added for it."]}}